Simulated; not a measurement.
{"formula": "SiSeS", "space_group": "Cmmm", "property": "point defect", "of": {"defect": "N on S's site"}, "method": {"name": "r²SCAN+rVV10 supercell at one k-point, searched from several starting structures in PBEsol, corrected for its size, and set against HSE06's band edges", "program": "VASP 6.6.1, with our DFT code for the band edges and the permittivity, and pydefect 0.10.1 for the correction", "known_error": "Twenty-four acceptors' levels were 0.26 eV from measured ones on average, and mostly too deep, and localised holes were up to 0.8 eV too deep; formation energies were 0.5 eV off for Schottky and Frenkel pairs, nearly all in halides, and a like calculation of neutral oxygen vacancies was 0.8 eV off."}, "notes": ["Charges from +1 to −1 were calculated, in a supercell of 48 atoms whose images lie 11.0 Å apart. There, at one mean-value k-point, away from Γ, VASP relaxed ten defect structures with PBEsol, and then, with r²SCAN+rVV10, the best at each charge that the defect held. A relaxation stops, often at its first step in the second functional, once it is predicted to gain under 4 meV more in the first or 8 meV in the second, and that gain is counted. One that runs out of steps may have up to 50 meV left. The size correction (after Kumagai and Oba) uses a static permittivity of 3.8 to 8.2 by axis.", "N₂ is taken as no richer than at 1000 K and 1 bar, and all else is at 0 K.", "The remaining notes are on the crystal's structure and ground state.", "The gap in r²SCAN+rVV10 is typically 20 to 30% too narrow, by our tests."], "caution": "Some of these results are doubtful; see the notes after them.", "values": {"host_band_gap_eV": 3.04, "stable_charges": [0, -1], "further_charges_may_be_stable": true, "transition_levels": [{"charges": "0/-1", "above_valence_band_eV": 1.28, "below_conduction_band_eV": 1.76, "kind": "hole localised at the defect"}], "formation_energy_with_fermi_level_at_valence_band_top_eV": {"+1": 3.32, "0": 2.59, "-1": 3.87}, "formation_energy_with_fermi_level_in_mid_gap_eV": 2.35, "growth_for_these_energies": {"favours_the_defect": "most", "chemical_potentials_from_elements_at_0_K_eV": {"N": -1.22, "S": -0.37}, "in_equilibrium_with": ["the phases into which the crystal would decompose, in its place", "elemental Se", "solid SiS₂ from the Materials Project", "solid SiSe₂ (structure by analogy)", "solid Si₃N₄ from the Materials Project"]}, "unpaired_electrons": {"0": 1, "-1": 0}, "capture_of_a_carrier": {"charge_before": 0, "captures": "electron", "zero_phonon_line_eV": 1.76, "relaxation_energy_eV": 0.29, "mean_phonon_energy_meV": 80, "huang_rhys_factor": null, "classical_barrier_to_nonradiative_capture_eV": 1.84, "emission_peak_if_radiative_eV": 1.47, "emission_width_at_300_K_eV": 0.38}}, "structure": {"cell": {"a": 9.968, "b": 8.499, "c": 3.508}, "sites": [["Si", "4g", 0.139, 0, 0], ["Se", "4h", 0.2869, 0, 0.5], ["S", "4i", 0, 0.1907, 0]], "relaxed_in": "r²SCAN+rVV10", "starting_structure": "a calculated one from the Alexandria database"}, "ground_state": {"method": "r²SCAN+rVV10", "program": "our DFT code", "energy_above_hull_meV_per_atom": 16, "magnetic_order": "none"}, "notes_on_the_results": {"notes": ["Aligned by the mean electrostatic potential, HSE06's valence-band top lies 0.42 eV below r²SCAN+rVV10's, and its conduction-band bottom 0.21 eV above r²SCAN+rVV10's, whose gap is 2.41 eV with the supercell's settings. Unless it is said below, a deep level stays put while those edges move, so its depth changes by that edge's shift.", "At the level (0/−1) the hole is localised on and around one N (one with 2 Si neighbours). Its energy is taken from the orbital that it empties, in the distorted cell with that orbital filled, since r²SCAN would spread it out, and moves with the valence-band top from r²SCAN to HSE06. It isn't known whether the defect can turn positive, since no starting structure put a second hole into the first one's distortion.", "At a charge of −1, it has 2 Si at 1.67 Å, where S had 2 Si at 2.13 Å, and lies 0.6 Å off the site. At a charge of 0 the defect has the localised hole. 50% of its orbital is on one N, with 23% on one S nearby. The N's 2 bonds to Si, of 1.67 Å, lengthen by 0.06 Å.", "At a charge of +1 it or the atoms near it can rearrange, but the best such structure that was found misses being stable by 0.73 eV where it comes nearest: it has 2 Si at 1.69 Å and 1 S at 2.00 Å, where S had 2 Si at 2.13 Å, and lies 1.3 Å off the site.", "These energies put the crystal 16 meV per atom above its competing phases of other formulas, which is within the functional's error, so it is taken as level with them, which narrows the chemical potentials' range or fixes them.", "At a charge of 0 the defect can capture an electron from the conduction-band bottom, which frees 1.76 eV. The atoms then move, by 1.9 amu^½ Å in mass-weighted distance, and give 0.29 eV to phonons, so the emission peaks at 1.47 eV. Of that relaxation, 0.07 eV is the correction for the cell's size, mostly for the ions' polarisation beyond it. The motion and its forces are only those within the cell. By the forces that set off that motion, the phonons' mean energy is 80 meV, and so the Huang–Rhys factor is 3.7. That makes the band 0.36 eV wide at half its height in the cold, and 0.38 eV at 300 K. The two states' parabolas cross 1.8 eV up, which is the classical barrier to capture without light. Any error in HSE06's gap passes into these energies. Stiff modes rule the phonons' mean energy, and far softer ones the atoms' motion, so that Huang–Rhys factor can't be trusted. In our tests in GaN, this method's emission peaks were 0.15 to 0.9 eV too low.", "Only the nearest neighbours are listed, so longer bonds may be left out. HSE06 often makes so wide a gap too narrow, by a few tenths of an eV or, in the widest, by over 2 eV, so levels may lie further from one edge or both than is given, and one just inside the true gap may be missed. The edges' error also passes into the formation energies of charged states, and of those with a shallow or localised carrier."]}, "run_times": {"this_property": ["Our DFT code, r²SCAN single point, 2 runs (6 atoms): 6 s (64 k-points) and 10 s (288 k-points) on 4 vCPUs (AMD EPYC).", "Our DFT code, r²SCAN single point with band energies, 2 runs (6 atoms, 64 k-points): 6 s (bands at 11 k-points) and 10 s (bands at 95 k-points) on 4 vCPUs (AMD EPYC).", "Our DFT code, HSE06 single point with band energies (6 atoms, 64 k-points, bands at 2 k-points): 22 s on 16 vCPUs (Intel Xeon).", "Our DFT code, r²SCAN single point with band energies (6 atoms, 128 k-points, bands at 4 k-points): 6 s on 4 vCPUs (Intel Xeon).", "Our DFT code, r²SCAN DFPT Γ-point phonons, permittivity and Born charges with their ground state (6 atoms, 96 k-points, 324-point k-mesh for the density and further k-points of its own for the field's response): 41 s on 16 vCPUs (Intel Xeon).", "pydefect, finite-size charge corrections, 18 runs: 2 to 3 s each on 4 vCPUs (AMD EPYC), summing to 43 s.", "Its runs, timed or not, include those on the perfect crystal, and any on an element, but not those behind its hull of competing phases."]}}